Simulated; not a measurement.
{"formula": "Rh2AgB", "space_group": "R-3m", "property": "orbital make-up of the electronic states", "method": {"name": "r²SCAN, with Löwdin's projections of the states", "program": "our DFT code", "known_error": "In our tests on 61 crystals, our DFT code and VASP agreed within 0.05 eV on a centre and 1 point on a share nine times in ten, but another choice of orbitals often changes a share by 10 to 60% of itself, and typically moves a centre by 0.1 eV, or by 0.3 for an early metal's d and 0.7 for a metal's p."}, "notes": ["Our DFT code projects the states on free atoms' orbitals, made orthogonal by Löwdin's method, and our own script averages over energy, so counts and shares are approximate.", "A shell's centre is the mean energy of the middle 80% of its filled states, over all its element's atoms, and its marks are the means around their 10% and 90% points. Its count includes its share of the bonds, so a formally empty shell has one too.", "Energies are from the Fermi level, and states are counted down to −12 eV, or −17 for B 2p. A shell may have gaps between its marks, so its centre is a mean and needn't be a level. Weight in a distant band can pull a mark far out, and the centre too.", "Densities of states are of both spins, and are converged to about 5%, except beside narrow peaks and in dips. Those at the Fermi level are averaged over about 0.1 eV, so beside a steep edge they take in its tail.", "The rest of the states lies in shells that aren't named, such as most elements' outer s, or in no orbital, as between the atoms. Most metals' empty p shells aren't projected on, so their neighbours' counts and shares take in part of that weight."], "structure": {"cell": {"a": 2.851, "c": 22.196}, "sites": [["Rh", "6c", 0, 0, 0.2261], ["Ag", "3a", 0, 0, 0], ["B", "3b", 0, 0, 0.5]], "relaxed_in": "r²SCAN", "starting_structure": "a calculated one from the Alexandria database"}, "values": {"filled_shells": {"Rh 4d": {"electrons_per_atom": 8.3, "centre_eV": -2.7, "lower_mark_eV": -5.7, "upper_mark_eV": -0.6}, "Ag 4d": {"electrons_per_atom": 9.8, "centre_eV": -4.37, "lower_mark_eV": -5.6, "upper_mark_eV": -2.6}, "B 2p": {"electrons_per_atom": 2.2, "centre_eV": -4.86, "lower_mark_eV": -7.0, "upper_mark_eV": -2.1}}, "states_at_the_fermi_level_per_eV_per_atom": 0.49, "mean_states_per_eV_per_atom_in_ranges_from_the_fermi_level": {"−1.5 to 0 eV": 1.01, "−0.3 to 0 eV": 0.68, "0 to 0.3 eV": 0.42, "0 to 1.5 eV": 0.35}, "shares_at_the_fermi_level_percent": {"Rh 4d": 79, "B 2p": 5, "Ag 4d": 3, "the rest": 13}, "states_at_the_fermi_level_per_eV_per_atom_of_its_element": {"Rh 4d": 0.77, "Ag 4d": 0.061, "B 2p": 0.095}}, "ground_state": {"method": "r²SCAN", "program": "our DFT code", "energy_above_hull_meV_per_atom": 87, "magnetic_order": "none"}, "notes_on_the_results": {"notes": ["Within 1.5 eV of the Fermi level the density of states, per eV and atom and averaged over about 0.1 eV, is highest (1.35) at −0.80 eV. It stays above half of that from −2.48 to −0.12 eV, which reaches beyond those 1.5 eV. Within 1.5 eV of the Fermi level it is lowest (0.29) at the upper end of that range."]}, "run_times": {"this_property": ["Our DFT code, r²SCAN single point with density of states (4 atoms, 14×14×14 k-mesh, 27×27×27 k-mesh for the density of states): 23 s on 16 vCPUs (Intel Xeon)."]}}